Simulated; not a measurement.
{"formula": "NaBa4CuO4(CO3)2", "space_group": "I-42m", "property": "Seebeck coefficient against doping and temperature", "of": {"carriers": "electrons"}, "method": {"name": "Boltzmann equation at a constant relaxation time, on r²SCAN's bands with spin–orbit coupling", "program": "The DFT code and BoltzTraP2 26.3.1", "known_error": "In our only tests with gaps over 1 eV in r²SCAN, on three oxides and TiCoSb, whose gaps reach 2.2 eV, it fell short of all 14 measured coefficients, typically by a third."}, "notes": ["BoltzTraP2 interpolated the bands from 77 k-points that symmetry leaves distinct, and misses further points near the edges by about 1 meV.", "Each mass is that of one parabolic band with as many electrons and the same conductivity or Seebeck coefficient.", "While one sign of carrier conducts, the coefficient depends on how the relaxation time changes with energy, and not on its length. The second set of values has scattering in proportion to the density of states, which in doped crystals missed measurements by more, nearly always falling short, and sometimes had the wrong sign.", "The highest power factor is sought among the dopings of 10¹⁷ to 10²¹ per cm³ that give the coefficient the carriers' own sign, and leave the Fermi level within 0.5 eV of the gap.", "Doping only moves the Fermi level in the static crystal's bands, which is crude at 10²¹ per cm³. Phonon drag and polarons are left out, and whether the crystal can be so doped or so heated isn't calculated.", "The remaining notes are on the crystal's structure and ground state.", "In our tests on oxides and fluorides of Cu or Ag that is beyond divalent, the gap in r²SCAN was typically 45 to 65% narrower than HSE06's, which may itself be too wide."], "caution": "Some of these results are doubtful; see the notes after them.", "values": {"net_doping_per_cm3": [1e+18, 1e+19, 1e+20, 1e+21], "seebeck_coefficient_microvolt_per_K": {"300 K": [-587, -389, -191, -34], "600 K": [-646, -447, -249, -64], "900 K": [-677, -480, -281, -87]}, "seebeck_coefficient_with_scattering_by_density_of_states_microvolt_per_K": {"300 K": [-579, -380, -184, -22], "600 K": [-633, -435, -236, -44], "900 K": [-660, -462, -263, -62]}, "seebeck_coefficient_by_axis_microvolt_per_K": {"a": {"300 K": [-587, -389, -191, -34], "600 K": [-646, -447, -249, -64], "900 K": [-677, -480, -281, -87]}, "c": {"300 K": [-571, -374, -193, -81], "600 K": [-700, -502, -311, -145], "900 K": [-653, -569, -373, -180]}}, "conductivity_over_relaxation_time_1e18_per_ohm_m_s": {"300 K": [0.02, 0.2, 2.0, 16], "600 K": [0.018, 0.18, 1.8, 15], "900 K": [0.017, 0.17, 1.6, 14]}, "conductivity_over_relaxation_time_by_axis_1e18_per_ohm_m_s": {"a": {"300 K": [0.03, 0.3, 3.0, 24], "600 K": [0.028, 0.28, 2.7, 22], "900 K": [0.025, 0.25, 2.5, 20]}, "c": {"300 K": [1.2e-07, 1.1e-06, 1e-05, 0.00017], "600 K": [1.2e-07, 1.2e-06, 1.2e-05, 0.0002], "900 K": [1.7e-07, 1.6e-06, 1.6e-05, 0.00023]}}, "undoped_seebeck_coefficient_microvolt_per_K": {"900 K": -276}, "undoped_seebeck_coefficient_with_scattering_by_density_of_states_microvolt_per_K": {"900 K": -487}, "undoped_seebeck_coefficient_by_axis_microvolt_per_K": {"a": {"900 K": -277}, "c": {"900 K": 1265}}, "undoped_conductivity_over_relaxation_time_1e18_per_ohm_m_s": {"900 K": 0.00076}, "undoped_conductivity_over_relaxation_time_by_axis_1e18_per_ohm_m_s": {"a": {"900 K": 0.0011}, "c": {"900 K": 5.7e-07}}, "undoped_carriers_of_each_sign_per_cm3": {"900 K": 3e+16}, "fermi_level_above_the_conduction_band_bottom_eV": {"300 K": [-0.12, -0.06, 0.0, 0.18], "600 K": [-0.29, -0.17, -0.04, 0.18], "900 K": [-0.47, -0.29, -0.1, 0.16]}, "conductivity_mass_in_electron_masses": {"300 K": [1.4, 1.4, 1.4, 1.8], "600 K": [1.5, 1.5, 1.6, 1.9], "900 K": [1.7, 1.7, 1.7, 2.1]}, "seebeck_mass_in_electron_masses": {"300 K": [2.1, 2.1, 1.9, 1.1], "600 K": [1.6, 1.6, 1.6, 1.1], "900 K": [1.4, 1.4, 1.4, 1.0]}, "highest_power_factor_over_relaxation_time_1e10_W_per_m_K2_s": {"300 K": 7.3, "600 K": 13, "900 K": 17}, "doping_at_that_power_factor_per_cm3": {"300 K": 1e+20, "600 K": 2e+20, "900 K": 3e+20}, "seebeck_coefficient_at_that_power_factor_microvolt_per_K": {"300 K": -172, "600 K": -174, "900 K": -182}, "gap_of_these_bands_eV": 1.53}, "structure": {"cell": {"a": 5.826, "c": 15.427}, "sites": [["Na", "2a", 0, 0, 0], ["Ba", "8h", 0, 0.5, 0.1173], ["Cu", "2b", 0, 0, 0.5], ["C", "4e", 0, 0, 0.2322], ["O", "4e", 0, 0, 0.148], ["O", "8i", 0.1367, 0.1367, 0.2722], ["O", "8i", 0.2229, 0.2229, 0.5024]], "relaxed_in": "r²SCAN", "starting_structure": "a calculated one from the Materials Project"}, "ground_state": {"method": "r²SCAN", "program": "dft", "energy_above_hull_meV_per_atom": 0, "magnetic_order": "none"}, "notes_on_the_results": {"notes": ["The bands have a gap of 1.53 eV, against a gap of 1.53 eV without spin–orbit coupling.", "Within 0.3 eV of their bottom, the conduction bands have minima at the zone-boundary point k = (0.5, 0.5, 0) (one valley, in one spin–orbit branch) and at the zone-boundary point k = (0.5, 0.5, 0.5) (one valley, in one spin–orbit branch). Here k is in the reciprocal axes of the conventional cell. Valleys with a barrier of under 15 meV between them count as one. Where the coupling parts the spins, a valley that is named for a point may lie beside it.", "The undoped values hang on the gap, and the coefficient above all on the assumption that electrons and holes have the same relaxation time. At 900 K they hold only for a perfect crystal, since a real one's defects can outnumber so few carriers. At 300 and 600 K the gap is too wide for the sums to give them.", "The values without an axis are for grains of all orientations side by side. It can conduct under 5% as well along c as it does at best, so the coefficient there is of little use."]}, "run_times": {"this_property": ["r²SCAN+SOC single point with band energies, 2 runs (18 atoms, 32 k-points): 16 s (bands at 20 k-points) and 61 s (bands at 97 k-points) on 16 vCPUs (AMD EPYC).", "BoltzTraP2, band interpolation and Boltzmann transport (18 atoms, 20 bands, 77 irreducible k-points): 5 s on 4 vCPUs (Intel Xeon).", "BoltzTraP2, band interpolation and search for valleys (18 atoms, 20 bands, 77 irreducible k-points): 2 s on 4 vCPUs (Intel Xeon).", "Together these used 21 vCPU-minutes."]}}